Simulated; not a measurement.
{"series": "3.32 guests per nm² at the asymmetric 60° boundary (-9 3 4)/(-5 -1 20) of MoSi2 (C11b)", "what_changes": "the guest", "about": "These values are gathered from the members' own records, and the series may have further members that aren't given here. A pair of members is compared in the methods that have both. The methods disagree on it if two put it in opposite orders, each by more than any stated margin, and it's otherwise too close to tell if one is within that margin. Signs are counted likewise. A percentage is null where the mean size is within the margin. Agreement between methods doesn't show that they're right.", "quantities": [{"quantity": "the added specific resistance at 300 K, in fΩ m²", "methods_and_checks": ["Plane-wave DFT, of one flat boundary in a small repeat, which r²SCAN relaxed from learned potentials' proposals. Clean, it has about 21 fΩ m² in r²SCAN. A resistance is from the Landauer transmission, and leaves out the perfect crystals' ballistic one. We found no usable measurement of what a known amount of an impurity adds to a boundary's resistance. On elemental metals' clean boundaries this method missed its lab check, as in earlier studies, since real polycrystals resisted up to several times as much. These energies haven't been compared with measurements."], "agreement": {"margin": 0.4, "all methods": {"on_each_pair's_order": {"agree": 21, "disagree": 4, "too_close_to_tell": 3}}, "PBEsol against r²SCAN": {"on_each_pair's_order": {"agree": 25, "disagree": 1, "too_close_to_tell": 2}, "mean_difference": -2.74, "mean_absolute_difference_as_percent_of_the_mean_size": 20.8}, "LAK against r²SCAN": {"on_each_pair's_order": {"agree": 23, "disagree": 2, "too_close_to_tell": 3}, "mean_difference": 4.05, "mean_absolute_difference_as_percent_of_the_mean_size": 30.4}}}, {"quantity": "the segregation energy from the bulk, in eV for each guest, which favours the boundary if negative"}]}